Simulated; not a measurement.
{"formula": "InTe3", "space_group": "Cmcm", "property": "one free layer's structure and bands, and the energy to peel it off the crystal", "method": {"name": "r²SCAN+rVV10", "program": "dft", "known_error": "In our tests its exfoliation energies lay within the wide scatter of measurements for three crystals and 35% under the one measurement for a fourth, and of gapless layers only graphene has been compared, whose work function it put 0.3 eV too low."}, "notes": ["The layer's values leave out spin–orbit coupling.", "The shortest contact between the crystal's layers is Te–Te.", "The layer was relaxed with about 14 Å of vacuum between its images, keeping its symmetry, and wasn't tested for distortions or unstable vibrations. Its cell is converged to about 0.3% by its stress, with any steps made between relaxations in fixed cells.", "The space group and the ground state are the bulk crystal's, as are the sizes of the errors in the later notes, though their warnings about the method hold for the layer too."], "values": {"exfoliation_energy_meV_per_Å2": 24.8, "exfoliation_energy_meV_per_atom": 60, "layer_band_gap_eV": 0.0, "layer_states_at_fermi_level_per_eV_per_atom": 0.26, "layer_work_function_eV": 4.86, "layer_magnetic_order": "none", "layer_thickness_between_outermost_nuclei_Å": 9.4, "layer_strain_when_freed_percent": {"least": -0.2, "greatest": 0.2}, "layer_spacing_in_the_crystal_Å": 12.81, "shortest_contact_between_layers_Å": 4.06}, "structure": {"free_layer": {"layer_group_in_its_standard_setting": "p4/nmm", "cell": {"a": 4.379, "b": 4.379, "gamma": 90.0}, "columns": ["element", "x", "y", "height_Å"], "atoms": [["In", 0.0, 0.0, -1.544], ["In", 0.5, 0.5, 1.544], ["Te", 0.5, 0.5, -4.702], ["Te", 0.0, 0.0, -4.473], ["Te", 0.5, 0.5, -1.358], ["Te", 0.0, 0.0, 1.358], ["Te", 0.5, 0.5, 4.473], ["Te", 0.0, 0.0, 4.702]], "relaxed_in": "r²SCAN+rVV10"}, "bulk_crystal": {"cell": {"a": 4.387, "b": 25.621, "c": 4.371}, "sites": [["In", "4c", 0, 0.1896, 0.25], ["Te", "4c", 0, 0.0746, 0.25], ["Te", "4c", 0, 0.3036, 0.25], ["Te", "4c", 0, 0.4332, 0.25]], "relaxed_in": "r²SCAN+rVV10", "starting_structure": "a calculated one from the Alexandria database"}}, "ground_state": {"method": "r²SCAN+rVV10", "program": "dft", "energy_above_hull_meV_per_atom": 79, "magnetic_order": "none"}, "notes_on_the_results": {"notes": ["The remaining notes are on the crystal's structure and ground state.", "The crystal's relaxation began in space group P2_1/m with 8 atoms in the primitive cell, and ended within 0.03 Å of the higher symmetry of space group Cmcm."]}, "run_times": {"this_property": ["r²SCAN+rVV10 single point, 4 runs (8 atoms): from 11 s (169 k-points, cell with vacuum) to 39 s (1,014 k-points) on 16 vCPUs (AMD EPYC), summing to 98 s.", "r²SCAN+rVV10 single point (8 atoms, 169 k-points, cell with vacuum): 18 s on 4 vCPUs (AMD EPYC).", "r²SCAN+rVV10 relaxation in a fixed cell, 2 runs (8 atoms, 169 k-points, cell with vacuum, 4 steps): 11 to 12 s each on 16 vCPUs (AMD EPYC).", "r²SCAN+rVV10 single point with band energies (8 atoms, 169 k-points, bands at 75 k-points, cell with vacuum): 14 s on 16 vCPUs (AMD EPYC).", "Together these used 37 vCPU-minutes."]}}